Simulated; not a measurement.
{"formula": "Ba2GdNpO6", "space_group": "Fm-3m", "property": "orbital make-up of the electronic states", "method": {"name": "r²SCAN+U (U = 1 eV on Np), with Löwdin's projections of the states", "program": "dft", "known_error": "We haven't tested it with a U on an f shell, and without a U another choice of orbitals often changes a share by 10 to 60% of itself, and typically moves a centre by 0.1 eV, or by 0.3 for an early metal's d and 0.7 for a metal's p."}, "notes": ["The DFT code projects the states on free atoms' orbitals, made orthogonal by Löwdin's method, and our own script averages over energy, so counts and shares are approximate.", "A shell's centre is the mean energy of the middle 80% of its filled states, over all its element's atoms, and its marks are the means around their 10% and 90% points. Its count includes its share of the bonds, so a formally empty shell has one too.", "What a shell has below the lowest energy that is counted, as in the 2s bands of N, O and F, is left out, so its count can be short.", "r²SCAN puts Gd's filled 4f states about 3 eV too high, and its empty ones too low.", "Energies are from the valence-band top, and states are counted down to −12 eV, or −17 for Ba 5p. A shell may have gaps between its marks, so its centre is a mean and needn't be a level. Weight in a distant band can pull a mark far out, and the centre too.", "The U lowers the filled states of the shell that it acts on and raises the empty ones, so these figures depend on its size.", "In reality the 5f states of Np are much changed by spin–orbit coupling and by correlation, which are left out, so their figures are only a rough guide.", "The shares of the highest filled and the lowest empty state are means over any states that are degenerate with them. Those within 0.3 eV can differ, since a flatter band nearby can outweigh that state.", "The rest of the states lies in shells that aren't named, such as most elements' outer s, or in no orbital, as between the atoms. Most metals' empty p shells aren't projected on, so their neighbours' counts and shares take in part of that weight.", "The empty d shell of Ba is projected on for the shares, and not for the counts.", "The d shells of Ba, Gd and Np are wide enough to take in part of the neighbours' states, so their weight in the filled states can be too high.", "These states are calculated without spin–orbit coupling, which would split Ba 5p and Gd 4f.", "The remaining notes are on the crystal's structure and ground state.", "The ground state's moments on neptunium are the spins alone, without the orbital moments that spin–orbit coupling brings. The real moments on neptunium, and their order, may be quite different, or they may vanish.", "With spin–orbit coupling a gap in r²SCAN+U is usually too narrow, so it needn't be nearer the real one than the gap without.", "r²SCAN+U can choose the wrong magnetic order, or give one to a crystal that really has none."], "caution": "The crystal's structure or ground state is in some doubt; see the notes after the results.", "structure": {"cell": {"a": 8.784}, "sites": [["Ba", "8c", 0.25, 0.25, 0.25], ["Gd", "4a", 0, 0, 0], ["Np", "4b", 0.5, 0.5, 0.5], ["O", "24e", 0.2571, 0, 0]], "relaxed_in": "r²SCAN+U (U = 1 eV on Np)", "starting_structure": "a guess, made by putting other elements into another crystal's structure, and relaxing or resizing it with learned potentials"}, "values": {"filled_shells": {"Ba 5p": {"electrons_per_atom": 5.9, "centre_eV": -13.06, "lower_mark_eV": -13.2, "upper_mark_eV": -13.0}, "Gd 5d": {"electrons_per_atom": 1.3, "centre_eV": -3.89, "lower_mark_eV": -4.8, "upper_mark_eV": -2.7}, "Gd 4f": {"electrons_per_atom": 7.1, "centre_eV": -3.17, "lower_mark_eV": -3.8, "upper_mark_eV": -2.3}, "Np 6d": {"electrons_per_atom": 1.6, "centre_eV": -4.3, "lower_mark_eV": -4.8, "upper_mark_eV": -3.5}, "Np 5f": {"electrons_per_atom": 3.6, "centre_eV": -1.93, "lower_mark_eV": -3.7, "upper_mark_eV": -0.2}, "O 2p": {"electrons_per_atom": 4.9, "centre_eV": -3.26, "lower_mark_eV": -4.5, "upper_mark_eV": -2.0}}, "shares_within_0.3_eV_of_the_valence_band_top_percent": {"Np 5f": 76, "O 2p": 19, "Ba 5d": 2, "Gd 5d": 1, "the rest": 1}, "shares_within_0.3_eV_of_the_conduction_band_bottom_percent": {"Np 5f": 86, "O 2p": 8, "Gd 5d": 3, "Ba 5d": 2, "the rest": 2}, "shares_of_the_highest_filled_state_percent": {"Np 5f": 71, "O 2p": 28, "the rest": 1}, "shares_of_the_lowest_empty_state_percent": {"Np 5f": 83, "Gd 5d": 7, "O 2p": 5, "Ba 5d": 3, "the rest": 1}, "other_spins_edge_below_the_valence_band_top_eV": 1.71, "other_spins_edge_above_the_conduction_band_bottom_eV": 0.58, "top_and_bottom_have_opposite_spins": false}, "ground_state": {"method": "r²SCAN+U", "program": "dft", "energy_above_hull_meV_per_atom": 3, "magnetic_order": "ferromagnetic", "kind_of_order_is_decided_in_this_method": false}, "notes_on_the_results": {"notes": ["The highest energy at which Ba 5p holds most of the states is −12.89 eV, and the next band begins 7.80 eV above that.", "The remaining notes are on the crystal's structure and ground state.", "The magnetic order is undecided, since the lowest states are too close to rank with confidence.", "The gap depends on the order: in r²SCAN+U and on the same k-points, another state, with opposed spins and no net moment, has a gap that is 0.21 eV wider.", "An order of the f orbitals strains the crystal by up to 0.3% and shifts atoms by up to 0.04 Å, which is averaged out in the structure that is given.", "The electrons with a U may settle in several states, and this is the lowest that a search found in this cell."]}, "run_times": {"this_property": ["r²SCAN+U single point with density of states, 2 runs (10 atoms, 5×5×5 k-mesh, 11×11×11 k-mesh for the density of states, spin-polarised): 27 to 44 s each on 16 vCPUs.", "Of these, the runs added for the analysis of the shells (methods run: r²SCAN+U) used 12 vCPU-minutes.", "Of these, the runs added for the analysis of the band edges (methods run: r²SCAN+U) used 7.2 vCPU-minutes.", "A calculation may also rest on runs that weren't added for it."]}}